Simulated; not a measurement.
{"formula": "VO(PO4)", "space_group": "P4/n", "property": "point defect", "of": {"defect": "W on V's site"}, "method": {"name": "r²SCAN+rVV10 supercell at one k-point, searched from several starting structures in PBEsol, relaxed in VASP, given its energies by single points in our DFT code, corrected for its size, and set against HSE06's band edges", "program": "VASP 6.6.1 for the supercells' structures, with our DFT code for their energies, our DFT code for the band edges and the permittivity, and pydefect 0.10.1 for the correction", "known_error": "Twenty donors' levels were 0.15 eV from measured ones on average, but the seven deeper than 0.1 eV were 0.4 off and the worst 1.4; formation energies were 0.5 eV off for Schottky and Frenkel pairs, nearly all in halides, and a like calculation of neutral oxygen vacancies was 0.8 eV off. All those tests but the oxygen vacancies' had VASP's energies for the supercells, and not our DFT code's. The cells weren't relaxed again in our DFT code, which would usually change the energies only slightly. A capture's relaxation and emission peak are more sensitive to that."}, "notes": ["Charges from +1 to −1 were calculated, in a supercell of 84 atoms whose images lie 9.7 Å apart. There, at one mean-value k-point, away from Γ, VASP relaxed ten defect structures with PBEsol, and then, with r²SCAN+rVV10, the best at each charge that the defect held. A relaxation stops, often at its first step in the second functional, once it is predicted to gain under 4 meV more in the first or 8 meV in the second, and that gain is counted. One that runs out of steps may have up to 50 meV left. The size correction (after Kumagai and Oba) uses a static permittivity of 3.8 to 18.3 by axis.", "Only the nearest neighbours are listed, so longer bonds may be left out. In such a compound of V, HSE06's gap may be too wide as well as too narrow, and the levels' depths err with it. The edges' error also passes into the formation energies of charged states, and of those with a shallow or localised carrier.", "Spin–orbit coupling is left out, though it is strong in the 5d shell of W, so any level or spin that involves that shell is less sure.", "The remaining notes are on the crystal's structure and ground state.", "The gap in r²SCAN+rVV10 is typically 20 to 30% too narrow, by our tests."], "caution": "Some of these results are doubtful; see the notes after them.", "structure": {"origin_choice": 2, "cell": {"a": 6.16, "c": 4.156}, "sites": [["V", "2c", 0.25, 0.25, 0.1235], ["P", "2a", 0.25, 0.75, 0], ["O", "2c", 0.25, 0.25, 0.7458], ["O", "8g", 0.0486, 0.7272, 0.7845]], "relaxed_in": "r²SCAN+rVV10", "starting_structure": "a calculated one from the Materials Project"}, "values": {"host_band_gap_eV": 3.1, "stable_charges": [1, 0], "further_charges_may_be_stable": true, "transition_levels": [{"charges": "+1/0", "above_valence_band_eV": 2.11, "below_conduction_band_eV": 0.99, "kind": "electron localised at the defect"}], "formation_energy_with_fermi_level_at_valence_band_top_eV": {"+1": -1.98, "0": 0.13}, "formation_energy_with_fermi_level_in_mid_gap_eV": -0.43, "growth_for_these_energies": {"favours_the_defect": "most", "chemical_potentials_from_elements_at_0_K_eV": {"W": -4.59, "V": -5.01}, "in_equilibrium_with": ["solid VP₂O₇ from Alexandria", "solid W₇O₁₇(PO₄)₂ from the Materials Project"]}, "unpaired_electrons": {"+1": 0, "0": 1}, "capture_of_a_carrier": {"charge_before": 0, "captures": "hole", "zero_phonon_line_eV": 2.11, "relaxation_energy_eV": 0.66, "mean_phonon_energy_meV": 111, "huang_rhys_factor": 6.0, "classical_barrier_to_nonradiative_capture_eV": 0.79, "emission_peak_if_radiative_eV": 1.45, "emission_width_at_300_K_eV": 0.65}}, "ground_state": {"method": "r²SCAN+rVV10", "program": "our DFT code", "energy_above_hull_meV_per_atom": 21, "magnetic_order": "none"}, "notes_on_the_results": {"notes": ["Aligned by the mean electrostatic potential, HSE06's valence-band top lies 0.73 eV below r²SCAN+rVV10's, and its conduction-band bottom 0.56 eV above r²SCAN+rVV10's, whose gap is 1.81 eV with the supercell's settings. Unless it is said below, a deep level stays put while those edges move, so its depth changes by that edge's shift.", "The formation energies and levels are from single points in our DFT code with r²SCAN+rVV10, at the same k-point, on the structures that VASP relaxed: the perfect cell's and the defect's at a charge of +1, and also as the trapped electron distorts it. The elements' energies are our DFT code's too, as the chemical potentials are. The structures, the spins, the orbitals that decide which states count and the relaxation that follows a capture are VASP's. So are r²SCAN's own gap and band edges above, and the energy by which the perfect crystal traps a carrier, which therefore compares only roughly with the energies here.", "At the level (+1/0) the electron is localised on a single V (one with 6 O neighbours). Its energy is taken from the orbital that it fills, in the distorted cell with that orbital empty, since r²SCAN would spread it out, and moves with the conduction-band bottom from r²SCAN to HSE06. It isn't known whether the defect can turn negative, since no starting structure put a second electron into the first one's distortion.", "At a charge of +1, it has 5 O at 1.69 to 1.92 Å, where V had 5 O at 1.57 to 1.88 Å. At a charge of 0 the defect has the localised electron. 81% of its orbital is on one V. The V's 6 bonds to O, of 1.63 to 2.60 Å, lengthen by between 0.02 and 0.08 Å.", "At a charge of 0 the defect can capture a hole from the valence-band top, which frees 2.11 eV. The atoms then move, by 1.1 amu^½ Å in mass-weighted distance, and give 0.66 eV to phonons, so the emission peaks at 1.45 eV. Of that relaxation, 0.25 eV is the correction for the cell's size, mostly for the ions' polarisation beyond it. The motion and its forces are only those within the cell. By the forces that set off that motion, the phonons' mean energy is 111 meV, and so the Huang–Rhys factor is 6.0. That makes the band 0.64 eV wide at half its height in the cold, and 0.65 eV at 300 K. The two states' parabolas cross 0.79 eV up, which is the classical barrier to capture without light. Any error in HSE06's gap passes into these energies. Stiff modes rule the phonons' mean energy, so the Huang–Rhys factor is a lower bound. This isn't the light of a transition within W's own d or f shells, which wasn't calculated. The hole is taken from its band's edge, though by this method it first traps itself in this crystal, by perhaps 0.22 eV, which would lower the zero-phonon line by as much. In our tests in GaN, this method's emission peaks were 0.15 to 0.9 eV too low.", "Where W has a partly filled d or f shell, its levels are less sure, since r²SCAN misplaces such a shell. At a charge of −1 the extra electrons spread widely from each of the search's usual starting structures that settled in PBEsol, whose conduction band lies too low. So four distorted starting structures were relaxed again at a k-point where that band lies 0.09 eV higher. None gave a settled structure with those electrons localised in the gap. A DX centre isn't ruled out.", "By this method an electron also traps itself in the perfect crystal, by 0.54 eV, so no more than the rest of its depth binds it to the defect.", "O₂ is taken as no richer than at 1000 K and 1 bar, and all else is at 0 K. With the Fermi level less than 1.98 eV above the valence-band top its energy is below zero, so it would form until it had pushed the Fermi level back.", "The remaining notes are on the crystal's structure and ground state.", "The crystal lies 21 meV per atom above another structure of this formula, one from the Materials Project in space group P4/n too but with its atoms arranged differently."]}, "run_times": {"this_property": ["Our DFT code, r²SCAN single point, 2 runs (14 atoms): 7 s (54 k-points) and 11 s (216 k-points) on 4 vCPUs (AMD EPYC).", "Our DFT code, r²SCAN single point with band energies, 3 runs (14 atoms): from 6 s (54 k-points, bands at 6 k-points) to 12 s (54 k-points, bands at 67 k-points) on 4 vCPUs (AMD EPYC), summing to 28 s.", "Our DFT code, HSE06 single point with band energies (14 atoms, 54 k-points, bands at 1 k-point): 34 s on 16 vCPUs (AMD EPYC).", "Our DFT code, r²SCAN DFPT Γ-point phonons, permittivity and Born charges with their ground state (14 atoms, 90 k-points, further k-points of its own for the field's response): 34 s on 16 vCPUs (AMD EPYC).", "pydefect, finite-size charge corrections, 18 runs: 2 to 3 s each on 4 vCPUs, summing to 41 s.", "Our DFT code, r²SCAN+rVV10 single point, 3 runs (84 atoms, 1 k-point): from 20 s (charged cell) to 37 s on 4 vCPUs (Intel Xeon), summing to 79 s.", "Our DFT code, r²SCAN+rVV10 single point with band energies, 2 runs (14 atoms, 128 k-points): 11 s (bands at 4 k-points) and 16 s (bands at 16 k-points) on 4 vCPUs (Intel Xeon).", "Its runs, timed or not, include those on the perfect crystal, and any on an element, but not those behind its hull of competing phases."]}}